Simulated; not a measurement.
{"formula": "TmAu4", "space_group": "I4/m", "property": "orbital make-up of the electronic states", "method": {"name": "r²SCAN, with Löwdin's projections of the states", "program": "our DFT code", "known_error": "In our tests on 61 crystals, our DFT code and VASP agreed within 0.05 eV on a centre and 1 point on a share nine times in ten, but another choice of orbitals often changes a share by 10 to 60% of itself, and typically moves a centre by 0.1 eV, or by 0.3 for an early metal's d and 0.7 for a metal's p."}, "notes": ["Our DFT code projects the states on free atoms' orbitals, made orthogonal by Löwdin's method, and our own script averages over energy, so counts and shares are approximate.", "A shell's centre is the mean energy of the middle 80% of its filled states, over all its element's atoms, and its marks are the means around their 10% and 90% points. Its count includes its share of the bonds, so a formally empty shell has one too.", "Energies are from the Fermi level, and states are counted down to −12 eV, or −17 for Tm 5d. A shell may have gaps between its marks, so its centre is a mean and needn't be a level. Weight in a distant band can pull a mark far out, and the centre too.", "Densities of states are of both spins, and are converged to about 5%, except beside narrow peaks and in dips. Those at the Fermi level are averaged over about 0.1 eV, so beside a steep edge they take in its tail.", "The d shell of Tm is wide enough to take in part of the neighbours' states, so its weight in the filled states and at the Fermi level can be too high.", "These states are calculated without spin–orbit coupling, which would split Au 5d.", "The remaining notes are on the crystal's structure and ground state.", "Tm is calculated as trivalent, with its 4f electrons held in the core, so their moment and levels are left out. Its PAW file is pslibrary's, regenerated with an added f projector that was set by agreement with VASP.", "The ground state's values with spin–orbit coupling are our DFT code's without it, plus the changes that VASP finds in r²SCAN, since our DFT code can't add it with our PAW files that hold 4f electrons in the core."], "caution": "Some of these results are doubtful; see the notes after them.", "values": {"filled_shells": {"Tm 5d": {"electrons_per_atom": 2.4, "centre_eV": -3.41, "lower_mark_eV": -6.6, "upper_mark_eV": -0.4}, "Au 5d": {"electrons_per_atom": 9.7, "centre_eV": -4.69, "lower_mark_eV": -6.4, "upper_mark_eV": -3.0}}, "states_at_the_fermi_level_per_eV_per_atom": 0.28, "mean_states_per_eV_per_atom_in_ranges_from_the_fermi_level": {"−1.5 to 0 eV": 0.31, "−0.3 to 0 eV": 0.3, "0 to 0.3 eV": 0.22, "0 to 1.5 eV": 0.26}, "shares_at_the_fermi_level_percent": {"Tm 5d": 40, "Au 5d": 15, "the rest": 46}, "states_at_the_fermi_level_per_eV_per_atom_of_its_element": {"Tm 5d": 0.55, "Au 5d": 0.051}}, "structure": {"cell": {"a": 6.705, "c": 4.143}, "sites": [["Tm", "2a", 0, 0, 0], ["Au", "8h", 0.1999, 0.3992, 0]], "relaxed_in": "r²SCAN", "starting_structure": "a calculated one from the Materials Project"}, "ground_state": {"method": "r²SCAN", "program": "our DFT code", "energy_above_hull_meV_per_atom": 0, "magnetic_order_without_4f_moments": "none"}, "notes_on_the_results": {"notes": ["Within 1.5 eV of the Fermi level the density of states, per eV and atom and averaged over about 0.1 eV, is highest (0.45) at the upper end of that range. Within 1.5 eV of the Fermi level it is lowest (0.15) at +0.65 eV.", "The rest of the states lies in shells that aren't named, such as most elements' outer s, or in no orbital, as between the atoms. At the Fermi level it is so large that the named shells are a poor description. Most metals' empty p shells aren't projected on, so their neighbours' counts and shares take in part of that weight."]}, "run_times": {"this_property": ["Our DFT code, r²SCAN single point with density of states (5 atoms, 10×10×10 k-mesh, 19×19×19 k-mesh for the density of states): 13 s on 16 vCPUs (AMD EPYC)."]}}